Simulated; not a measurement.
{"formula": "Ba2SrWO6", "space_group": "I4/m", "property": "surface energy and band edges", "of": {"face": "(1 0 0)", "termination": "O, with O at 0.37 Å and Ba2SrWO2 at 1.37 Å beneath it as cut"}, "method": {"name": "r²SCAN on a slab, with HSE06 for the band edges that are marked so", "program": "dft", "known_error": "In our tests on ten faces, ionisation energies were on average 0.4 eV off in HSE06 and 0.8 in r²SCAN, and up to 1.1 and 1.7 too low (MgO), and seven faces' affinities 0.3 and 0.4 eV off on average, and up to 0.9 and 1.2; the surface energy is untested."}, "notes": ["The band edges are the crystal's own, and leave out the face's states in the gap.", "The cut breaks 7.6 Ba–O (3.02 Å), 3.8 Sr–O (2.43 Å) and 3.8 W–O (1.93 Å) bonds per nm², besides 15.3 Ba–O (3.39 Å) contacts, for the two new faces together.", "The slab is bare and stoichiometric. A learned potential (PET-OMat) chose its cut and starting positions, from which r²SCAN relaxed it, with its middle held. A reconstruction may have been missed.", "The values leave out spin–orbit coupling.", "The remaining notes are on the crystal's structure and ground state.", "In a wide-gap oxide of Ti, V, Nb, Ta, Mo or W, the gap in r²SCAN is typically 0 to 15% below the measured edge of absorption, by our tests."], "caution": "Some of these results are doubtful; see the notes after them.", "structure": {"cell": {"a": 6.028, "c": 8.701}, "sites": [["Ba", "4d", 0, 0.5, 0.25], ["Sr", "2a", 0, 0, 0], ["W", "2b", 0, 0, 0.5], ["O", "4e", 0, 0, 0.2779], ["O", "8h", 0.227, 0.3337, 0]], "relaxed_in": "r²SCAN", "starting_structure": "a calculated one from the Open Quantum Materials Database", "slab": {"atoms": 60, "thickness_A": 18.1, "surface_cell": {"a": 6.03, "b": 8.7, "gamma": 90.0}}}, "values": {"surface_energy_J_per_m2": 0.87, "ionisation_energy_eV": 5.85, "electron_affinity_eV": 2.46, "ionisation_energy_hse06_eV": 6.57, "electron_affinity_hse06_eV": 2.18, "gap_at_face_eV": 2.79, "filled_surface_states_above_valence_top_eV": 0.6, "tensile_surface_stress_averaged_over_directions_N_per_m": 0.3, "outer_atoms_move_out_from_slab_middle_A": {"O": -0.35}}, "ground_state": {"method": "r²SCAN", "program": "dft", "energy_above_hull_meV_per_atom": 0, "magnetic_order": "none"}, "notes_on_the_results": {"notes": ["The surface stress isn't converged with thickness: a thinner slab gives 0.7 N/m."]}, "run_times": {"this_property": ["The learned potential PET-OMat, first guess at the structure, which DFT may not use (10 atoms): 10 s on 4 vCPUs (AMD EPYC).", "The learned potential PET-OMat, screening and relaxations of candidate slabs, 4 runs (at most 128 atoms): from 97 s (1 face) to 18 min (13 faces) on 16 vCPUs, summing to 26 min.", "r²SCAN relaxation in a fixed cell, 6 runs (cell with vacuum): from 31 s (30 atoms, 9 k-points, 7 steps) to 1.9 min (100 atoms, 6 k-points, 8 steps) on 16 vCPUs, summing to 6.4 min.", "r²SCAN single point, 8 runs (cell with vacuum): from 13 s (30 atoms, 16 k-points) to 93 s (50 atoms, 16 k-points) on 16 vCPUs, summing to 6.0 min.", "r²SCAN single point, 5 runs: from 15 s (10 atoms, 96 k-points) to 50 s (40 atoms, 4 k-points, cell with vacuum) on 4 vCPUs (Intel Xeon), summing to 2.2 min.", "r²SCAN single point with band energies, 3 runs (cell with vacuum): from 36 s (60 atoms, 12 k-points, bands at 16 k-points) to 3.0 min (100 atoms, 8 k-points, bands at 17 k-points) on 16 vCPUs, summing to 5.2 min.", "r²SCAN single point with band energies, 2 runs (10 atoms, bands at 1 k-point): 6 s (3×3×3 k-mesh) and 7 s (4×4×4 k-mesh) on 4 vCPUs (Intel Xeon).", "HSE06 single point with band energies (10 atoms, 3×3×3 k-mesh, bands at 5 k-points): 15 s on 16 vCPUs (Intel Xeon).", "HSE06 single point, 3 runs (4 k-points, cell with vacuum): from 17 s (30 atoms) to 85 s (60 atoms) on 16 vCPUs, summing to 2.3 min.", "Together these used 12 vCPU-hours.", "These runs were for 3 cuts of its faces together."]}}